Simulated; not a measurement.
{"formula": "YZrTe3", "space_group": "C2/m", "property": "orbital make-up of the electronic states", "method": {"name": "r²SCAN+rVV10, with Löwdin's projections of the states", "program": "our DFT code", "known_error": "In our tests on 61 crystals, our DFT code and VASP agreed within 0.05 eV on a centre and 1 point on a share nine times in ten, but another choice of orbitals often changes a share by 10 to 60% of itself, and typically moves a centre by 0.1 eV, or by 0.3 for an early metal's d and 0.7 for a metal's p."}, "notes": ["Our DFT code projects the states on free atoms' orbitals, made orthogonal by Löwdin's method, and our own script averages over energy, so counts and shares are approximate.", "A shell's centre is the mean energy of the middle 80% of its filled states, over all its element's atoms, and its marks are the means around their 10% and 90% points. Its count includes its share of the bonds, so a formally empty shell has one too.", "Energies are from the Fermi level, and states are counted down to −17 eV. A shell may have gaps between its marks, so its centre is a mean and needn't be a level. Weight in a distant band can pull a mark far out, and the centre too.", "Densities of states are of both spins, and are converged to about 5%, except beside narrow peaks and in dips. Those at the Fermi level are averaged over about 0.1 eV, so beside a steep edge they take in its tail.", "The rest of the states lies in shells that aren't named, such as most elements' outer s, or in no orbital, as between the atoms. Most metals' empty p shells aren't projected on, so their neighbours' counts and shares take in part of that weight.", "The d shell of Y is wide enough to take in part of the neighbours' states, so its weight in the filled states and at the Fermi level can be too high.", "These states are calculated without spin–orbit coupling, which would split Te 5p."], "structure": {"cell": {"a": 7.227, "b": 12.516, "c": 7.264, "beta": 109.93}, "sites": [["Y", "4g", 0, 0.1683, 0], ["Zr", "4h", 0, 0.3327, 0.5], ["Te", "4i", 0.2631, 0, 0.2544], ["Te", "8j", 0.245, 0.1587, 0.7352]], "relaxed_in": "r²SCAN+rVV10", "starting_structure": "a calculated one from the Alexandria database"}, "values": {"filled_shells": {"Y 4d": {"electrons_per_atom": 2.1, "centre_eV": null, "lower_mark_eV": null, "upper_mark_eV": -0.8}, "Zr 4d": {"electrons_per_atom": 3.0, "centre_eV": -3.12, "lower_mark_eV": null, "upper_mark_eV": -0.3}, "Te 5s": {"electrons_per_atom": 1.7, "centre_eV": -11.8, "lower_mark_eV": -12.3, "upper_mark_eV": -10.7}, "Te 5p": {"electrons_per_atom": 4.5, "centre_eV": -3.41, "lower_mark_eV": -4.9, "upper_mark_eV": -1.8}}, "states_at_the_fermi_level_per_eV_per_atom": 0.5, "mean_states_per_eV_per_atom_in_ranges_from_the_fermi_level": {"−1.5 to 0 eV": 0.17, "−0.3 to 0 eV": 0.41, "0 to 0.3 eV": 0.63, "0 to 1.5 eV": 0.73}, "shares_at_the_fermi_level_percent": {"Zr 4d": 61, "Y 4d": 20, "Te 5p": 14, "the rest": 5}, "states_at_the_fermi_level_per_eV_per_atom_of_its_element": {"Y 4d": 0.49, "Zr 4d": 1.51, "Te 5s": 0.002, "Te 5p": 0.12}}, "ground_state": {"method": "r²SCAN+rVV10", "program": "our DFT code", "energy_above_hull_meV_per_atom": 93, "magnetic_order": "none"}, "notes_on_the_results": {"notes": ["Part of Y 4d lies far down, among the s bands, which pull its lower mark down to −9.7 eV, and can pull its centre too, which comes out at −3.57 eV, so neither is given as a value.", "Part of Zr 4d lies far down, among the s bands, which pull its lower mark down to −7.4 eV, so that isn't given as a value.", "Within 1.5 eV of the Fermi level the density of states, per eV and atom and averaged over about 0.1 eV, is highest (1.17) at +1.05 eV. It stays above half of that from +0.73 to +1.28 eV. Within 1.5 eV of the Fermi level it is lowest (0.010) at −0.90 eV."]}, "run_times": {"this_property": ["Our DFT code, r²SCAN+rVV10 single point with density of states (10 atoms, 180 k-points, 1,210-point k-mesh for the density of states): 93 s on 16 vCPUs (Intel Xeon)."]}}